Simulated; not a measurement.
{"formula": "CsTaB2O6", "space_group": "Pmn2_1", "property": "point defect", "of": {"defect": "Ce on Ta's site"}, "method": {"name": "HSE06 supercell at one k-point, with the atoms held where r²SCAN left them after a search in PBEsol, and corrected for its size", "program": "VASP 6.6.1, with our DFT code for the band gap and the permittivities, and pydefect 0.10.1 for the correction", "known_error": "Levels of a 4f shell weren't checked against measurement, but in r²SCAN Eu's lay 1.1 and 2.9 eV nearer the valence band, in two crystals, than an empirical model of spectra puts them; it binds localised holes less deeply than our study in r²SCAN, by up to 2 eV in the widest gaps."}, "notes": ["Charges from +1 to −2 were calculated, in a supercell of 80 atoms whose images lie 10.9 Å apart. There, at one mean-value k-point, away from Γ, VASP relaxed eleven defect structures with PBEsol, and then, with r²SCAN, the best at each charge that the defect held. A relaxation stops, often at its first step in the second functional, once it is predicted to gain under 4 meV more in the first or 8 meV in the second, and that gain is counted. One that runs out of steps may have up to 50 meV left. The size correction (after Kumagai and Oba) uses a static permittivity of 10 to 22 by axis.", "This Ce has no valence electron left to give once the defect's charge is −1, so at +1 the further holes are on the host's atoms. Only the nearest neighbours are listed, so longer bonds may be left out.", "In such a compound of Ta, HSE06's gap may be too wide as well as too narrow, and the levels' depths err with it.", "The remaining notes are on the crystal's structure and ground state.", "In a wide-gap oxide of Ti, V, Nb, Ta, Mo or W, the gap in r²SCAN is typically 0 to 15% below the measured edge of absorption, by our tests."], "caution": "Some of these results are doubtful; see the notes after them.", "structure": {"cell": {"a": 7.606, "b": 3.91, "c": 9.834}, "sites": [["Cs", "2a", 0, -0.0164, 0], ["Ta", "2a", 0, 0.5592, 0.3852], ["B", "4b", 0.1626, 0.4938, 0.6741], ["O", "2a", 0, 0.0382, 0.3827], ["O", "2a", 0, 0.4806, 0.7402], ["O", "4b", 0.1756, 0.5334, 0.5378], ["O", "4b", 0.1914, 0.5368, 0.2517]], "relaxed_in": "r²SCAN", "starting_structure": "a measured one from the Crystallography Open Database"}, "values": {"host_band_gap_eV": 4.94, "stable_charges": [1, -1, -2], "transition_levels": [{"charges": "+1/-1", "above_valence_band_eV": 1.3, "below_conduction_band_eV": 3.63}, {"charges": "-1/-2", "above_valence_band_eV": 4.16, "below_conduction_band_eV": 0.77}]}, "ground_state": {"method": "r²SCAN", "program": "our DFT code", "energy_above_hull_meV_per_atom": 0, "magnetic_order": "none"}, "notes_on_the_results": {"notes": ["VASP then ran HSE06 on four of the defect's structures and on the perfect cell, with the atoms held. Those are the states that were stable in r²SCAN or might become so, with any other spin that lay lowest in PBEsol but that neither of the two could hold, and the hybrid hasn't tested any other charge. The valence-band top is the perfect cell's highest level, moved by r²SCAN's step from its k-point to the true top, and the gap of 4.9 eV is HSE06's by our DFT code. These values leave out spin–orbit coupling, which narrows the ground state's gap by 0.05 eV.", "As the Fermi level rises through the gap, the defect's charge goes from +1 to −1, then −2. (+1/−1) lies 1.30 eV above the valence-band top and 3.63 eV below the conduction-band bottom. It takes more than one electron at once (negative U), and there the charge 0 lies 0.56 eV higher. (−1/−2) lies 4.16 eV above the valence-band top and 0.77 eV below the conduction-band bottom.", "Counting from the valence-band top, the study from r²SCAN's energies, in the same gap, has (+1/0) at 1.25 eV; (0/−1) at 1.30 eV; (−1/−2) at 4.35 eV. That study's energy at a charge of 0 isn't plain r²SCAN's, whose self-interaction tends to spread a carrier. The trapped hole's energy is taken from its orbital, as calculated in the same structure without that carrier.", "At a charge of −1, it has 6 O at 2.17 to 2.24 Å, where Ta had 6 O at 1.87 to 2.04 Å, and 3 O atoms have moved 0.6 to 0.8 Å off their sites. At a charge of −2, with one unpaired electron and 98% of the atoms' spin on one Ce, it has 6 O at 2.28 to 2.35 Å, where Ta had 6 O at 1.87 to 2.04 Å, and 2 O atoms have moved 0.9 to 1.0 Å off their sites. At a charge of +1, it has 6 O at 2.14 to 2.52 Å, where Ta had 6 O at 1.87 to 2.04 Å, and 2 O atoms have moved 1.2 Å off their sites, and two O have formed a bond of 1.47 Å.", "At a charge of −2, HSE06 leaves a force of 1.0 eV/Å, net of any in the perfect cell, on an atom, so that state might gain up to some tenths of an eV by relaxing. With self-interaction taken out, the study in r²SCAN traps a hole 1.30 eV from the valence-band top, at a charge of 0. Methods can differ by half an eV or more on such a carrier, even on one structure.", "At a charge of −2 at least one starting structure didn't settle, or rearranged the whole cell, and is left out. Where Ce has a partly filled d or f shell, its levels are less sure, since its structures and spins come from semilocal functionals, and a hybrid too can misplace such a shell. Spin–orbit coupling is left out, though it is strong in the f shell of Ce."]}, "run_times": {"this_property": ["Our DFT code, r²SCAN single point (20 atoms, 36 k-points): 14 s on 4 vCPUs (AMD EPYC).", "Our DFT code, HSE06 single point with band energies (20 atoms, 20 k-points, bands at 3 k-points): 68 s on 16 vCPUs (AMD EPYC).", "Our DFT code, r²SCAN single point with band energies (20 atoms, 72 k-points, bands at 4 k-points): 21 s on 4 vCPUs (AMD EPYC).", "Our DFT code, r²SCAN DFPT Γ-point phonons, permittivity and Born charges with their ground state (20 atoms, 36 k-points, further k-points of its own for the field's response): 64 s on 16 vCPUs (AMD EPYC).", "pydefect, finite-size charge corrections, 21 runs: 2 to 5 s each on 4 vCPUs (AMD EPYC), summing to 60 s.", "Its runs, timed or not, include those on the perfect crystal, and the semilocal search for the defect's structures."]}}